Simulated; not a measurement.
{"material": "amorphous In₇₈Zn₂₂ oxide", "family": "amorphous oxide semiconductors", "design": {"base": "In", "second": "Zn", "second_percent": 22, "third": null, "third_percent": 0, "fourth": null, "fourth_percent": 0}, "nominal_atomic_percent": {"In": 32.64, "O": 58.16, "Zn": 9.21}, "method": "One cell of this glass, which learned potentials quenched from the melt and DFT then relaxed. One cell's values scatter about the glass's. Springs kept the hot anions from pairing. So fast a quench leaves more disorder than a real glass has, and the composition may really crystallise or unmix. VASP then calculated the cells in r²SCAN+rVV10 at one k-point, without spin. A cell counts as relaxed if no force is over 0.15 eV/Å. A learned potential proposes how the ions follow a strain or a field, and directions in which it slides are pinned. That can leave one cell's modulus a fifth too high. The moduli are Voigt's averages, an upper bound. Neighbours are counted within 1.32 times the cation's usual distance to its three nearest anions, and their means are over the cations. The mean bond length averages each kind of bond's median. The formation energy is from the elements' crystals and molecules, whose runs had their own cutoff and k-meshes, with no correction. The electrons' responses are plain r²SCAN's. ε∞ is from our DFT code, by perturbation theory on a 3×3×3 mesh, with the cells as VASP had relaxed them. The ions' part of κ is VASP's, with Born charges from a finite field at one k-point. The spectrum is VASP's, of independent electrons on a 3×3×3 mesh, with the empty bands raised by HSE06's shift. Tauc's line is fitted where α is 30,000 to 200,000 per cm, and no gap is given where it ends well below the cells' lowest transitions. The index is at 633 nm, from our DFT code's ε∞, with that spectrum's dispersion.", "check_against_measurements": {"summary": "Against measurements on dense films and bulk glasses of oxides and oxynitrides, this method's mean error, and its root-mean-square error in a change, were: density 1% low and 5% (45 cases); Young's modulus 18% low and 21% (29 cases); index 1% high and 3% (34 cases); dielectric constant κ 3% low and 37% (76 cases); Tauc gap 13% low and 23% (31 cases, and 1 with no value). Over amorphous materials of all sorts, they were 1% high and 2% for 50 bond lengths, and 1% high and 13% for 53 coordination numbers. No formation energy or thermal conductivity was compared. Those cases had ε∞ from VASP's finite field at one k-point, so the index and κ with our DFT code's ε∞ haven't been compared with measurements.", "properties": {"density": {"bar": "met", "least_change_taken_as_resolved": "12%"}, "Young's modulus": {"bar": "missed, with an error in a change of 21% (23% among films), against a bar of 11% and 64% for predicting no change", "least_change_taken_as_resolved": "26%"}, "refractive index": {"bar": "missed, with an error in a change of 4.1% among films, against a bar of 3.5% and 19% for predicting no change", "least_change_taken_as_resolved": "7%"}, "dielectric constant κ": {"bar": "missed, with an error in a change of 37% (45% among films), against a bar of 15% and 90% for predicting no change", "least_change_taken_as_resolved": "57%"}, "mean bond length": {"bar": "missed, with an error in a change of 2.7% among films, against a bar of 2% and 22% for predicting no change", "least_change_taken_as_resolved": "4%"}, "mean coordination number": {"bar": "missed, with an error in a change of 13% (15% among films), against a bar of 10% and 69% for predicting no change", "least_change_taken_as_resolved": "17%"}}}, "atoms_in_the_cell": {"In": 32, "O": 57, "Zn": 9}, "density_g_per_cm3": 6.589, "youngs_modulus_gpa": 103.925, "mean_coordination": 5.22, "mean_bond_length_angstrom": 2.133, "formation_energy_ev_per_atom": -1.727, "static_dielectric_constant": 15.47, "refractive_index": 2.205, "bulk_modulus_gpa": 106.244, "shear_modulus_gpa": 38.866, "electronic_dielectric_constant": 4.501, "hse06_gap_between_levels_at_gamma_ev": 2.076, "failures": [], "structure_from_the_learned_potential": {"cubic_cell_side_angstrom": 10.935, "positions_angstrom": {"In": [[10.381, 9.319, 5.526], [8.812, 8.712, 8.45], [4.951, 5.05, 7.605], [10.708, 6.466, 3.121], [6.31, 6.924, 9.946], [4.011, 1.575, 8.262], [10.528, 0.445, 2.409], [6.901, 5.446, 2.331], [3.659, 7.024, 1.362], [10.397, 1.339, 7.382], [1.112, 9.255, 8.252], [5.547, 10.272, 10.465], [7.984, 3.431, 7.954], [7.433, 2.533, 4.637], [9.489, 3.203, 2.077], [6.453, 3.013, 10.663], [1.85, 1.321, 4.746], [10.238, 5.968, 8.127], [4.235, 1.914, 2.275], [9.04, 5.637, 10.844], [7.069, 9.537, 5.085], [1.162, 1.823, 10.73], [4.601, 7.944, 6.323], [1.705, 4.096, 2.675], [8.943, 0.308, 10.458], [6.999, 0.364, 7.829], [3.589, 3.994, 10.4], [7.627, 5.841, 5.313], [8.409, 8.428, 2.28], [10.354, 3.87, 5.295], [1.765, 6.48, 5.918], [7.206, 0.405, 2.235]], "O": [[3.003, 8.807, 2.233], [8.912, 10.259, 1.378], [6.511, 9.468, 2.864], [1.742, 3.727, 0.536], [4.885, 8.22, 10.787], [8.924, 2.516, 6.278], [2.085, 8.928, 10.089], [10.537, 7.991, 7.357], [1.121, 5.257, 7.436], [8.197, 6.84, 9.026], [4.875, 3.428, 1.027], [5.026, 10.676, 8.471], [8.392, 9.919, 6.82], [10.307, 9.733, 9.625], [10.06, 1.807, 0.589], [7.572, 6.923, 0.831], [3.509, 3.737, 8.248], [10.364, 5.056, 1.521], [4.99, 6.198, 2.644], [8.857, 4.016, 3.898], [3.293, 1.781, 10.201], [1.139, 0.082, 0.977], [0.772, 2.522, 6.075], [10.804, 6.699, 10.147], [8.484, 6.619, 3.404], [7.809, 4.08, 0.961], [6.644, 7.59, 5.815], [5.973, 1.62, 3.375], [0.521, 10.605, 6.804], [0.834, 2.094, 8.733], [3.03, 6.059, 10.473], [9.335, 4.332, 9.209], [3.375, 1.417, 6.317], [6.198, 2.316, 8.623], [6.946, 1.034, 0.243], [0.841, 5.124, 4.397], [3.416, 0.519, 3.619], [6.371, 4.474, 4.147], [7.418, 9.848, 9.559], [4.989, 7.075, 8.23], [6.612, 0.8, 5.792], [10.691, 8.243, 1.929], [4.869, 9.587, 5.105], [8.736, 1.356, 8.657], [2.605, 8.047, 7.265], [9.387, 5.442, 6.305], [5.734, 4.874, 9.737], [1.84, 6.139, 2.081], [0.721, 7.813, 4.633], [8.746, 1.455, 3.163], [0.502, 2.417, 3.144], [3.873, 5.941, 5.751], [4.491, 10.899, 1.203], [0.624, 10.572, 4.039], [6.702, 4.505, 6.751], [8.909, 9.411, 4.126], [3.367, 3.376, 3.626]], "Zn": [[1.135, 5.656, 0.243], [2.769, 10.1, 0.683], [0.205, 8.565, 0.069], [3.365, 7.608, 9.27], [1.675, 3.438, 7.617], [4.508, 9.745, 3.075], [1.347, 8.974, 3.138], [4.746, 0.691, 5.195], [4.461, 4.926, 4.104]]}}, "structure_relaxed_by_dft": {"cubic_cell_side_angstrom": 10.925, "positions_angstrom": {"In": [[10.378, 9.309, 5.518], [8.815, 8.709, 8.438], [4.941, 5.04, 7.593], [10.707, 6.47, 3.117], [6.307, 6.924, 9.93], [3.989, 1.556, 8.259], [10.5, 0.424, 2.414], [6.886, 5.438, 2.325], [3.652, 7.024, 1.353], [10.383, 1.326, 7.367], [1.126, 9.266, 8.243], [5.54, 10.256, 10.452], [7.976, 3.429, 7.947], [7.417, 2.538, 4.633], [9.485, 3.199, 2.08], [6.453, 3.012, 10.654], [1.837, 1.3, 4.758], [10.228, 5.97, 8.124], [4.22, 1.914, 2.274], [9.035, 5.634, 10.841], [7.069, 9.537, 5.077], [1.15, 1.812, 10.726], [4.604, 7.952, 6.335], [1.7, 4.095, 2.675], [8.935, 0.313, 10.445], [6.987, 0.367, 7.818], [3.585, 3.987, 10.395], [7.617, 5.839, 5.309], [8.397, 8.418, 2.279], [10.346, 3.867, 5.292], [1.764, 6.476, 5.914], [7.184, 0.403, 2.228]], "O": [[3.006, 8.798, 2.232], [8.893, 10.244, 1.367], [6.505, 9.451, 2.863], [1.739, 3.718, 0.534], [4.882, 8.212, 10.784], [8.91, 2.512, 6.267], [2.09, 8.927, 10.083], [10.546, 7.986, 7.349], [1.116, 5.25, 7.429], [8.195, 6.836, 9.01], [4.874, 3.421, 1.025], [5.013, 10.648, 8.459], [8.41, 9.924, 6.807], [10.31, 9.744, 9.606], [10.047, 1.806, 0.586], [7.565, 6.919, 0.826], [3.506, 3.72, 8.246], [10.357, 5.054, 1.523], [4.981, 6.195, 2.631], [8.846, 4.02, 3.895], [3.282, 1.757, 10.202], [1.124, 0.07, 0.987], [0.769, 2.517, 6.075], [10.794, 6.702, 10.138], [8.481, 6.614, 3.402], [7.805, 4.074, 0.963], [6.652, 7.595, 5.823], [5.958, 1.625, 3.375], [0.544, 10.602, 6.782], [0.834, 2.065, 8.728], [3.032, 6.048, 10.456], [9.328, 4.33, 9.205], [3.368, 1.396, 6.313], [6.182, 2.305, 8.617], [6.942, 1.036, 0.237], [0.842, 5.12, 4.399], [3.398, 0.517, 3.615], [6.357, 4.473, 4.141], [7.411, 9.832, 9.547], [4.996, 7.068, 8.22], [6.613, 0.798, 5.784], [10.68, 8.246, 1.928], [4.867, 9.578, 5.102], [8.726, 1.359, 8.645], [2.606, 8.049, 7.261], [9.374, 5.434, 6.309], [5.737, 4.868, 9.727], [1.843, 6.136, 2.076], [0.727, 7.808, 4.628], [8.729, 1.449, 3.162], [0.495, 2.412, 3.145], [3.868, 5.949, 5.748], [4.502, 10.893, 1.206], [0.618, 10.562, 4.042], [6.693, 4.496, 6.74], [8.908, 9.407, 4.115], [3.364, 3.376, 3.621]], "Zn": [[1.135, 5.653, 0.236], [2.77, 10.105, 0.689], [0.219, 8.575, 0.073], [3.359, 7.593, 9.252], [1.672, 3.43, 7.615], [4.503, 9.735, 3.078], [1.353, 8.974, 3.131], [4.745, 0.695, 5.176], [4.447, 4.931, 4.105]]}}, "run_times": ["melt and quench on the learned potential PET-MAD-S 1.6, 5 runs (98 atoms): 2,101 to 2,844 s each on 16 vCPUs (AMD EPYC, Intel Xeon).", "melt and quench on the learned potential PET-MAD-S 1.6 (98 atoms): 6,493 s on 4 vCPUs (AMD EPYC).", "r²SCAN response to a field in our DFT code, 4 runs (98 atoms): 29 to 30 s each on one H100."]}